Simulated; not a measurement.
{"formula": "Cs2Se5", "space_group": "C2/m", "property": "band gap", "method": {"name": "HSE06, without phonons or spin–orbit coupling, but for the values that name the coupling", "program": "dft", "known_error": "In our tests on 150 semiconductors to which it gave 1 to 4 eV, HSE06 missed the measured gap by 0.3 eV on average, and was up to about 1 eV too narrow in ionic ones."}, "notes": ["Coordinates of k are in the reciprocal axes of the conventional cell."], "structure": {"cell": {"a": 11.621, "b": 8.693, "c": 5.202, "beta": 116.92}, "sites": [["Cs", "4i", 0.3179, 0, 0.6347], ["Se", "2a", 0, 0, 0], ["Se", "8j", 0.0761, 0.2194, 0.7446]], "relaxed_in": "r²SCAN+rVV10", "starting_structure": "a calculated one from the Alexandria database"}, "values": {"band_gap_eV": 1.62, "gap_type": "indirect, but nearly direct", "valence_top_at": "Γ", "conduction_bottom_at": "zone-boundary point k = (1, 0, −0.5)", "least_direct_gap_eV": 1.65, "least_direct_gap_at": "zone-boundary point k = (1, 0, −0.5)", "band_gap_with_spin_orbit_eV": 1.6}, "ground_state": {"method": "r²SCAN+rVV10", "program": "dft", "energy_above_hull_meV_per_atom": 10, "band_gap_eV": 1.14, "magnetic_order": "none"}, "notes_on_the_results": {"notes": ["The gap with spin–orbit coupling is HSE06's, less the 0.02 eV that the coupling takes from the gap in r²SCAN on this structure.", "The remaining notes are on the crystal's structure and ground state.", "The crystal lies 10 meV per atom above another structure of this formula, one from the Materials Project in space group P2_12_12_1."]}, "run_times": {"this_property": ["HSE06 single point with band energies (7 atoms, 75 k-points, bands at 7 k-points): 24 s on 16 vCPUs (Intel Xeon).", "r²SCAN single point, 2 runs (7 atoms): 8 s (45 k-points) and 19 s (175 k-points) on 4 vCPUs (Intel Xeon).", "r²SCAN single point with band energies, 2 runs (7 atoms, 45 k-points): 10 s (bands at 10 k-points) and 19 s (bands at 79 k-points) on 4 vCPUs (Intel Xeon).", "r²SCAN+SOC single point with band energies (7 atoms, 45 k-points, with a search for the band edges over many further k-points): 13 s on 16 vCPUs (Intel Xeon).", "Together these used 14 vCPU-minutes.", "Of these, the runs added for a study of the band edges with spin–orbit coupling (methods run: r²SCAN, r²SCAN+SOC) used 7.2 vCPU-minutes.", "A calculation may also rest on runs that weren't added for it."]}}